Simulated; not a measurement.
{"formula": "La3Ni2Si2N3", "space_group": "I4/mmm", "property": "plasma frequency and Fermi velocity", "method": {"name": "r²SCAN", "program": "The DFT code and BoltzTraP2 26.3.1", "known_error": "In our tests on 28 metals, its plasma frequencies missed the measured ones by 13% in the median and were mostly too high, most of all in the magnets Fe and FeSn, at 1.7 and 2.6 times the measured."}, "notes": ["BoltzTraP2 interpolated the bands from 132 irreducible k-points. The sums over the Fermi surface are at 300 K, without spin–orbit coupling. The plasma frequency is Drude's, unscreened. All electrons are taken to have one mean free path λ, which isn't calculated. Correlations that make electrons heavier are left out."], "values": {"plasma_frequency_eV": 3.59, "rms_fermi_velocity_1e5_m_per_s": 4.68, "resistivity_times_mean_free_path_1e-16_ohm_m2": 18.3, "lowest_plasma_frequency_eV": 1.69, "highest_plasma_frequency_eV": 4.23, "resistivity_times_mean_free_path_along_best_axis_1e-16_ohm_m2": 13.2, "resistivity_times_mean_free_path_along_worst_axis_1e-16_ohm_m2": 78.8}, "structure": {"cell": {"a": 3.806, "c": 22.01}, "sites": [["La", "2a", 0, 0, 0], ["La", "4e", 0, 0, 0.3807], ["Ni", "4d", 0, 0.5, 0.25], ["Si", "4e", 0, 0, 0.1935], ["N", "2b", 0, 0, 0.5], ["N", "4e", 0, 0, 0.1134]], "relaxed_in": "r²SCAN", "starting_structure": "a calculated one from the Open Quantum Materials Database"}, "ground_state": {"method": "r²SCAN", "program": "dft", "energy_above_hull_meV_per_atom": 0, "magnetic_order": "none"}, "notes_on_the_results": {"notes": ["The plasma frequency is 4.23 eV in the ab plane and 1.69 along c, with a root mean square of 3.59. On their own k-mesh, these sums have 0.36 states per eV and atom at the Fermi level.", "The resistivity times λ is 13.2 × 10⁻¹⁶ Ω m² in the ab plane and 78.8 along c, with a harmonic mean of 18.3."]}, "run_times": {"this_property": ["r²SCAN single point with band energies (10 atoms, 288 k-points, bands at 65 k-points): 19 s on 4 vCPUs (AMD EPYC).", "r²SCAN single point with band energies, 2 runs (10 atoms, 288 k-points): 9 s (bands at 132 k-points) and 18 s (bands at 320 k-points) on 16 vCPUs (AMD EPYC).", "BoltzTraP2, band interpolation and Boltzmann transport, 2 runs (10 atoms, 4 bands): 3 s (132 irreducible k-points) and 4 s (65 irreducible k-points) on 4 vCPUs (Intel Xeon).", "Together these used 8.9 vCPU-minutes."]}}